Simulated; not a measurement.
{"formula": "MgZnTe2", "space_group": "I-42d", "property": "doping limits", "method": {"name": "r²SCAN+rVV10 supercells of the charged native defects, at one k-point, corrected for their size, and set against HSE06's band edges", "program": "VASP 6.6.1, with our DFT code for the band edges and the permittivity, and pydefect 0.10.1 for the correction", "known_error": "Where two crystals' limits differed by 0.75 eV or more, the one with the lower value had reached the higher measured carrier density in 26 of 26 p-type pairs, mostly against three oxides, and 36 of 47 n-type ones, and in wide gaps the limits can be too hopeful by 0.7 eV or more."}, "notes": ["The limits are from vacancies of Mg, Zn and Te; interstitial Mg, Zn and Te; the antisites Te on Mg, Te on Zn, Mg on Te and Zn on Te. Net charges are in brackets, with any spin. With its electrons paired, each is taken at its usual charges, or, if it has none, at growing charges of both signs, up to one that is too great for it, and beyond 4 only as far as its ions' full charges lead. Unpaired electrons are tried where one of those states has a level for them. A listed state needn't be the defect's stable one anywhere in the gap, and at a high charge may include carriers that the host traps beside it. The supercell has 48 atoms, and its images lie 11.7 Å apart. There, at one mean-value k-point, away from Γ, VASP relaxed 52 defect structures with PBEsol, and then, with r²SCAN+rVV10, each defect's best at each charge that it held. A relaxation stops, often at its first step in the second functional, once it is predicted to gain under 4 meV more in the first or 8 meV in the second, and that gain is counted. One that runs out of steps may have up to 50 meV left. The size correction (after Kumagai and Oba) uses a static permittivity of 8.6 to 8.7 by axis.", "A limit is the Fermi level at which the first of these native defects costs nothing, and says nothing of whether a dopant dissolves or is shallow.", "The remaining notes are on the crystal's structure and ground state.", "The gap in r²SCAN+rVV10 is typically 20 to 30% too narrow, by our tests.", "With spin–orbit coupling a gap in r²SCAN+rVV10 is usually too narrow, so it needn't be nearer the real one than the gap without."], "caution": "Some of these results are doubtful; see the notes after them.", "structure": {"cell": {"a": 6.289, "c": 12.42}, "sites": [["Mg", "4a", 0, 0, 0], ["Zn", "4b", 0, 0, 0.5], ["Te", "8d", 0.2686, 0.25, 0.125]], "relaxed_in": "r²SCAN+rVV10", "starting_structure": "a calculated one from the Alexandria database"}, "values": {"host_band_gap_eV": 2.79, "p_type_limit_above_valence_band_eV": -0.09, "n_type_limit_below_conduction_band_eV": 0.5, "growth_for_these_limits": "the best for each doping"}, "ground_state": {"method": "r²SCAN+rVV10", "program": "our DFT code", "energy_above_hull_meV_per_atom": 16, "magnetic_order": "none"}, "notes_on_the_results": {"notes": ["Aligned by the mean electrostatic potential, HSE06's valence-band top lies 0.27 eV below r²SCAN+rVV10's, and its conduction-band bottom 0.09 eV above r²SCAN+rVV10's, whose gap is 2.43 eV with the supercell's settings. These values leave out spin–orbit coupling, which narrows the ground state's gap by 0.26 eV. The chemical potentials are bounded by the crystal's competing phases, calculated in our DFT code with r²SCAN+rVV10 at 0 K. Any lower form of its own formula is ignored. These energies put the crystal 16 meV per atom above its competing phases of other formulas, which is within the functional's error, so it is taken as level with them, which narrows the chemical potentials' range or fixes them.", "p-type limit: −0.09 eV, counted from the valence-band top into the gap, and so inside the band. Only with the Fermi level there would interstitial Mg (2+) cost nothing. In a gap this wide, the error in that edge leaves it open whether p-type doping is hindered. This is with chemical potentials, counted from the elements at 0 K, of −1.97 eV for Mg, −0.98 eV for Zn and −0.09 eV for Te, in equilibrium with solid MgTe from the Materials Project, solid ZnTe from the Materials Project and solid MgTe₂ from the Materials Project.", "In that growth, with the Fermi level at the valence-band top, the formation energies, in the order in which the donors would pin it, are 0.17 eV for interstitial Mg (2+), 0.34 eV for interstitial Zn (2+), 0.63 eV for Te on Mg (2+), 0.80 eV for Te on Zn (2+), 1.17 eV for the Te vacancy (2+), 2.96 eV for Mg on Te (4+), 0.94 eV for Te on Mg (+, spin 1/2), 3.20 eV for Mg on Te (3+, spin 1/2), 1.07 eV for Te on Zn (+, spin 1/2), 2.83 eV for Zn on Te (2+), 3.54 eV for Mg on Te (2+), 1.79 eV for interstitial Zn (+, spin 1/2), 2.35 eV for interstitial Mg (+, spin 1/2), 2.54 eV for the Te vacancy (+, spin 1/2), 3.71 eV for Zn on Te (+, spin 1/2) and 4.77 eV for Mg on Te (+, spin 1/2). Interstitial Mg (2+) has 4 Te at 2.76 Å, 3 Zn at 3.22 to 3.26 Å and 3 Mg at 3.26 to 3.32 Å.", "n-type limit: 0.50 eV, counted from the conduction-band bottom into the gap. With the Fermi level there, the Mg vacancy (2−) costs nothing. This is with chemical potentials, counted from the elements at 0 K, of −0.99 eV for Mg, 0.00 eV for Zn and −1.07 eV for Te, in equilibrium with elemental Zn, solid MgTe from the Materials Project and solid ZnTe from the Materials Project.", "In that growth, with the Fermi level at the conduction-band bottom, the formation energies, in the order in which the acceptors would pin it, are −0.99 eV for the Mg vacancy (2−), −0.96 eV for the Zn vacancy (2−), 1.82 eV for the Te vacancy (3−, spin 1/2), 1.31 eV for the Te vacancy (2−), 2.44 eV for Zn on Te (3−, spin 1/2), 3.32 eV for Zn on Te (4−), 1.89 eV for Zn on Te (2−), 4.18 eV for Mg on Te (4−), 1.08 eV for the Mg vacancy (−, spin 1/2), 1.10 eV for the Zn vacancy (−, spin 1/2), 3.40 eV for Mg on Te (3−, spin 1/2), 2.37 eV for interstitial Te (2−), 3.14 eV for Mg on Te (2−), 2.01 eV for the Te vacancy (−, spin 1/2), 2.14 eV for Zn on Te (−, spin 1/2), 2.69 eV for interstitial Te (−, spin 1/2) and 3.34 eV for Mg on Te (−, spin 1/2). Where a defect costs more at a greater charge, by these energies it never takes that charge with the Fermi level in the gap. Around the Mg vacancy (2−), its 4 nearest Te (at first 2.78 Å away) move about 0.2 Å inwards.", "HSE06 often falls short in a gap this wide. DD-RSH-CAM, a hybrid whose exact exchange follows the crystal's screening in r²SCAN, puts the band edges 3.4 eV apart, by our DFT code and without spin–orbit coupling. With its edges in place of HSE06's, the same defects would give a p-type limit of 0.14 eV and an n-type limit of 0.83 eV. In our tests on four oxides and nitrides, published n-type limits lay within about 0.2 eV of DD-RSH-CAM's, and three p-type ones between the two hybrids'.", "Te on Mg (4+), Te on Mg (3+), Te on Zn (4+), Te on Zn (3+), Zn on Te (4+) and Zn on Te (3+) are left out, since each doesn't hold that charge here, and takes electrons from the valence band or from distant atoms. Whether a defect holds a charge was tested only in PBEsol or r²SCAN, so a state that is left out might be held with the Fermi level between r²SCAN's band edge and HSE06's. The p-type limit lies beyond r²SCAN's own band edge, so such a state could pin the Fermi level sooner. A hole or an electron in a wide orbital that is made of a band's own states is taken to move with that band's edge from r²SCAN to HSE06. The formation energies above include that change, which is 0.27 eV for the Mg vacancy (−, spin 1/2) and 0.27 eV for the Zn vacancy (−, spin 1/2)."]}, "run_times": {"this_property": ["Our DFT code, r²SCAN single point, 2 runs (8 atoms): 8 s (36 k-points) and 10 s (147 k-points) on 4 vCPUs (AMD EPYC).", "Our DFT code, r²SCAN single point with band energies, 3 runs (8 atoms): from 8 s (36 k-points, bands at 3 k-points) to 14 s (36 k-points, bands at 39 k-points) on 4 vCPUs (AMD EPYC), summing to 34 s.", "Our DFT code, HSE06 single point with band energies (8 atoms, 75 k-points, bands at 3 k-points): 77 s on 16 vCPUs (AMD EPYC).", "Our DFT code, r²SCAN DFPT Γ-point phonons, permittivity and Born charges with their ground state (8 atoms, 75 k-points, further k-points of its own for the field's response): 46 s on 16 vCPUs (AMD EPYC).", "pydefect, finite-size charge corrections, 85 runs: 2 to 4 s each on 4 vCPUs, summing to 3.1 min.", "Our DFT code, r²SCAN DFPT permittivity and Born charges with their ground state (8 atoms, 75 k-points, further k-points of its own for the field's response): 21 s on 16 vCPUs (AMD EPYC).", "Our DFT code, RPA@r²SCAN dielectric matrix at one q-point with its ground state (8 atoms, 4 k-points, 1,025 empty bands, 150 eV screening cutoff): 27 s on 16 vCPUs (AMD EPYC).", "Our DFT code, DD-RSH-CAM single point (8 atoms, 75 k-points): 58 s on 16 vCPUs (AMD EPYC).", "Our DFT code, DD-RSH-CAM's screened stand-in single point with band energies (8 atoms, 75 k-points, bands at 3 k-points): 84 s on 16 vCPUs (AMD EPYC).", "Its runs, timed or not, include those on the perfect crystal, and any on an element, but not those behind its hull of competing phases."]}}